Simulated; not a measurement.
{"material": "amorphous SiO₂/largely crystalline HfO₂ with an oxide layer of 50% C and 50% Y", "family": "dipole layers between amorphous silica and largely crystalline hafnia", "design": {"dopant": "Y", "codopant": "C", "share": 50}, "added_cations_1e14_per_cm2": {"C": 3.63, "Y": 3.63}, "method": "Learned potentials made this structure. NEP89 quenched the two films, and PET-MAD relaxed them, and then, with every mass set to 25 u, melted the middle of the stack at 5000 K, held it at 3200 K for 4.5 ps, cooled it to 1400 K in 9 ps and then to 100 K, and relaxed it. r²SCAN at 500 eV (PAW, Γ point, dipole correction) then relaxed it for up to 12 steps, towards 0.12 eV/Å. Atoms tagged 0 stayed where the potentials put them, and those tagged 2 moved as one body. The undoped stacks' and crystalline oxides' values were calculated beforehand in the DFT code, with the same PAW files. A threshold shift is the vacuum step of a blank, which is the same stack with a layer of HfO₂, less this stack's. In trials with C alone, no chain of bonds joined the silica to the hafnia in 12 of 16 cells. The shift of such a cell is that of two separate faces with the oxide between them, and not of a bonded gate stack. About half of the carbon was free CO₂.", "check_against_measurements": "This method missed its check: for six elements, differences between mean shifts were 0.32 V off, where 0.25 was allowed and predicting no change gives 0.44. That supports a large change's direction, and not its size. The other quantities are unchecked. No measured shift was compared for C. Measured with Y alone, in other stacks: −0.14 V for 0.1 nm of its oxide, and −0.22 V for 0.7 nm (Zheng et al., IEEE Transactions on Electron Devices, 2022).", "limits": "There is no silicon channel, gate metal or fixed charge, and the layer was put at the interface by hand. The potentials have no explicit long-range electrostatics. PET-MAD's energies favour large dipoles more than r²SCAN's do, so it probably exaggerates differences between layers. The slab's free faces can set its gap. The melt's height is fixed by an assumed volume for each oxide, which the added thickness mostly repeats.", "note": "This is one small glass. Its step scatters from glass to glass by 0.6 to 1.2 V, depending on the layer, so only the mean of many is a prediction. A state's shares are as the DFT code divides it among the atoms, and another division would give other shares.", "zero_of_the_shifts": "The blank only adds HfO₂ to HfO₂, which should shift nothing, yet its vacuum step lies 0.26 ± 0.05 V from that of the stack with no layer, for an unknown cause. So the zero of these shifts is unsure by about that much, and those from the blank were mostly more negative than the measured ones.", "threshold_shift_of_all_cells_V": {"mean": -0.481, "standard_error": 0.088, "cells": 124, "mean_from_the_stack_with_no_layer": -0.215}, "r2SCAN": {"vacuum_step_hafnia_less_silica_eV": -1.754, "slab_gap_eV": 4.137, "highest_filled_state_shares": {"O": 0.96, "Si": 0.03, "Hf": 0.0, "C": 0.0, "Y": 0.01}, "lowest_empty_state_shares": {"O": 0.41, "Si": 0.0, "Hf": 0.59, "C": 0.0, "Y": 0.0}, "threshold_shift_V": -0.068, "largest_force_left_eV_per_angstrom": 0.42, "dopants": {"C": {"effective_coordination_number": 2.45, "oxygen_bond_angstrom": 1.219, "share_of_its_oxygens_on_Si": 0.0, "share_of_its_oxygens_on_Hf": 0.4}, "Y": {"effective_coordination_number": 4.28, "oxygen_bond_angstrom": 2.194, "share_of_its_oxygens_on_Si": 0.56, "share_of_its_oxygens_on_Hf": 0.44}}, "Si_O_Si_bridges": 43, "oxygens_on_one_Si": 10, "O_O_bonds": 0}, "structure_from_the_learned_potentials": {"cell_angstrom": [10.5, 10.5, 30.0], "elements": "O O Si O O O O O O Si Si Si Si O O Si O Si O O O Si Si O O Si O O Si O O O O Si O Si Si O O Si O O O O O O O O Si O O O Si O O O O Si Si Si Si O Si Si O O O O O Si O O Hf O O Hf O Hf Hf O O O Hf Hf O O Hf O Hf O Hf O O O Hf O Hf O O O O O Hf O O O O O O O O O O O O O O O O Hf O O Hf Hf O O O Hf O O Hf Hf O O O Hf O O Hf Hf O Hf Hf Hf O O C O Y O Y C O O O Y O C O O O C Y O O O", "tags": "1100100101001000111011101110101010011110011010010110010101100001001110102121212121212111222222121111122122221112111121111112112222112222122121221111111111111111111111", "positions_angstrom": [[3.118, 1.456, 13.912], [4.464, 9.135, 9.956], [0.344, 5.976, 6.367], [9.718, 9.804, 5.556], [1.692, 4.138, 12.414], [4.152, 6.838, 8.054], [7.251, 0.693, 5.44], [0.698, 4.821, 10.046], [0.529, 8.757, 7.675], [8.261, 9.752, 10.889], [0.458, 9.596, 9.047], [3.5, 6.407, 6.627], [6.058, 8.922, 12.731], [6.832, 5.11, 6.917], [0.654, 3.058, 8.099], [5.507, 4.121, 6.786], [7.112, 10.39, 9.904], [0.782, 7.965, 11.36], [8.434, 5.454, 9.413], [6.113, 8.684, 8.06], [2.972, 1.976, 8.418], [4.141, 2.763, 9.272], [9.713, 5.423, 10.478], [4.323, 5.068, 6.17], [0.072, 8.728, 12.598], [9.974, 10.136, 13.197], [8.914, 0.198, 12.057], [5.189, 3.599, 8.294], [1.431, 1.965, 8.939], [5.562, 2.706, 5.914], [9.236, 4.682, 11.831], [8.28, 10.356, 7.644], [4.786, 1.521, 10.152], [6.818, 10.139, 8.327], [4.544, 0.043, 5.524], [2.448, 0.322, 13.029], [4.97, 0.622, 17.223], [7.378, 8.627, 11.775], [9.484, 9.388, 9.861], [5.759, 1.071, 6.077], [3.595, 9.379, 7.674], [6.341, 8.949, 14.338], [3.328, 3.881, 10.192], [9.48, 6.137, 7.297], [2.951, 0.242, 11.483], [8.721, 3.647, 7.648], [3.735, 7.748, 5.665], [1.403, 8.89, 10.153], [0.486, 8.895, 6.04], [1.319, 2.342, 10.502], [10.168, 6.946, 10.832], [1.92, 6.02, 6.845], [4.563, 8.34, 8.478], [5.921, 5.153, 10.906], [1.916, 9.595, 5.596], [4.798, 7.803, 12.615], [0.292, 7.362, 5.471], [3.219, 7.819, 13.042], [4.444, 0.055, 10.841], [8.717, 0.44, 6.172], [3.476, 9.358, 6.046], [0.119, 4.393, 5.889], [10.071, 3.192, 6.883], [1.797, 3.879, 10.838], [9.642, 1.796, 6.17], [0.574, 0.648, 8.671], [2.152, 7.279, 11.972], [0.83, 0.576, 13.188], [4.143, 2.077, 17.449], [8.234, 5.179, 7.784], [5.419, 10.302, 12.129], [5.866, 0.78, 7.673], [6.73, 5.946, 23.033], [8.467, 5.65, 18.85], [4.981, 7.059, 22.742], [3.17, 1.658, 19.281], [6.728, 4.573, 24.505], [5.121, 4.553, 20.459], [1.482, 3.282, 24.133], [6.79, 5.787, 20.946], [3.232, 4.573, 24.504], [3.461, 8.457, 20.325], [8.481, 8.532, 24.129], [5.112, 9.709, 20.518], [1.483, 9.788, 22.546], [6.255, 7.965, 17.098], [10.198, 6.977, 19.171], [10.268, 0.46, 20.826], [3.229, 5.946, 23.031], [3.23, 9.823, 24.505], [10.231, 0.699, 23.029], [10.23, 4.576, 24.506], [3.231, 2.132, 24.56], [6.731, 7.382, 24.558], [1.446, 9.512, 20.421], [1.482, 4.537, 22.549], [3.072, 6.872, 19.137], [10.268, 5.686, 20.842], [6.452, 0.454, 16.71], [3.523, 3.249, 20.41], [2.867, 9.312, 13.633], [8.479, 4.537, 22.55], [8.481, 3.282, 24.133], [6.595, 8.431, 20.075], [10.231, 2.134, 24.557], [3.23, 7.382, 24.556], [4.981, 1.811, 22.743], [10.231, 7.385, 24.557], [6.661, 3.397, 20.003], [8.807, 7.217, 15.639], [9.361, 2.856, 17.454], [8.479, 9.787, 22.545], [0.491, 1.648, 16.65], [1.406, 8.1, 18.943], [5.013, 5.984, 18.995], [3.246, 0.451, 20.938], [8.48, 7.062, 22.742], [3.115, 5.696, 20.864], [10.118, 8.43, 20.622], [8.344, 4.373, 20.42], [1.443, 5.589, 18.833], [0.169, 6.797, 16.839], [10.345, 1.593, 18.953], [6.73, 0.696, 23.032], [1.566, 0.363, 18.931], [9.995, 3.175, 20.244], [10.23, 9.825, 24.499], [1.482, 8.532, 24.129], [4.98, 9.784, 22.548], [1.482, 1.814, 22.742], [8.476, 9.692, 20.227], [1.43, 4.288, 20.355], [4.982, 4.535, 22.547], [6.731, 2.132, 24.559], [6.731, 9.823, 24.504], [4.981, 8.53, 24.131], [2.217, 4.213, 15.708], [8.48, 1.813, 22.741], [3.23, 0.696, 23.033], [2.019, 6.072, 15.894], [1.48, 7.062, 22.74], [6.873, 6.994, 18.717], [10.23, 5.948, 23.033], [4.982, 3.281, 24.131], [3.138, 6.945, 14.44], [9.3, 10.008, 14.64], [10.047, 2.541, 16.431], [1.586, 2.859, 18.885], [7.899, 9.407, 16.182], [6.275, 5.11, 16.307], [2.604, 2.087, 15.804], [6.179, 5.069, 12.028], [3.304, 7.009, 17.089], [8.624, 8.192, 18.551], [5.404, 3.237, 15.259], [4.613, 8.37, 15.724], [4.751, 0.189, 18.81], [5.854, 4.165, 15.782], [8.845, 0.302, 18.633], [0.106, 6.153, 14.762], [3.888, 10.308, 16.324], [9.929, 6.752, 15.746], [10.411, 4.23, 13.481], [6.787, 0.335, 20.932], [9.881, 3.042, 15.28], [6.418, 4.983, 13.163]]}, "structure_after_r2SCAN": {"cell_angstrom": [10.5, 10.5, 30.0], "elements": "O O Si O O O O O O Si Si Si Si O O Si O Si O O O Si Si O O Si O O Si O O O O Si O Si Si O O Si O O O O O O O O Si O O O Si O O O O Si Si Si Si O Si Si O O O O O Si O O Hf O O Hf O Hf Hf O O O Hf Hf O O Hf O Hf O Hf O O O Hf O Hf O O O O O Hf O O O O O O O O O O O O O O O O Hf O O Hf Hf O O O Hf O O Hf Hf O O O Hf O O Hf Hf O Hf Hf Hf O O C O Y O Y C O O O Y O C O O O C Y O O O", "tags": "1100100101001000111011101110101010011110011010010110010101100001001110102121212121212111222222121111122122221112111121111112112222112222122121221111111111111111111111", "positions_angstrom": [[3.215, 1.564, 13.673], [4.513, 9.115, 9.958], [0.344, 5.976, 6.367], [9.718, 9.804, 5.556], [1.762, 4.218, 12.355], [4.152, 6.838, 8.054], [7.251, 0.693, 5.44], [0.736, 4.847, 9.979], [0.529, 8.757, 7.675], [8.289, 9.745, 10.827], [0.458, 9.596, 9.047], [3.5, 6.407, 6.627], [6.184, 9.03, 12.684], [6.832, 5.11, 6.917], [0.654, 3.058, 8.099], [5.507, 4.121, 6.786], [7.129, 10.415, 9.888], [0.872, 7.974, 11.338], [8.46, 5.477, 9.405], [6.113, 8.684, 8.06], [2.981, 1.96, 8.421], [4.154, 2.76, 9.255], [9.76, 5.438, 10.442], [4.323, 5.068, 6.17], [0.164, 8.783, 12.544], [10.111, 10.242, 13.039], [8.94, 0.2, 11.973], [5.189, 3.599, 8.294], [1.437, 1.964, 8.932], [5.562, 2.706, 5.914], [9.29, 4.683, 11.784], [8.28, 10.356, 7.644], [4.876, 1.543, 10.092], [6.818, 10.139, 8.327], [4.544, 0.043, 5.524], [2.504, 0.426, 12.836], [5.385, 0.859, 16.874], [7.412, 8.606, 11.673], [9.492, 9.344, 9.815], [5.759, 1.071, 6.077], [3.595, 9.379, 7.674], [6.661, 9.145, 14.224], [3.36, 3.889, 10.159], [9.48, 6.137, 7.297], [3.017, 0.278, 11.313], [8.721, 3.647, 7.648], [3.735, 7.748, 5.665], [1.441, 8.899, 10.117], [0.486, 8.895, 6.04], [1.334, 2.378, 10.486], [10.249, 6.942, 10.856], [1.92, 6.02, 6.845], [4.563, 8.34, 8.478], [5.968, 5.515, 11.004], [1.916, 9.595, 5.596], [4.884, 7.947, 12.817], [0.292, 7.362, 5.471], [3.243, 7.935, 13.072], [4.529, 0.082, 10.764], [8.717, 0.44, 6.172], [3.476, 9.358, 6.046], [0.119, 4.393, 5.889], [10.071, 3.192, 6.883], [1.83, 3.913, 10.79], [9.642, 1.796, 6.17], [0.574, 0.648, 8.671], [2.262, 7.33, 11.95], [0.904, 0.725, 12.884], [4.503, 2.29, 17.039], [8.234, 5.179, 7.784], [5.494, 10.365, 12.066], [5.866, 0.78, 7.673], [7.291, 6.294, 22.735], [9.01, 5.998, 18.573], [5.542, 7.407, 22.444], [3.684, 1.981, 18.946], [7.29, 4.921, 24.207], [5.692, 4.836, 20.176], [2.044, 3.63, 23.835], [7.359, 6.129, 20.646], [3.793, 4.921, 24.206], [4.03, 8.822, 20.031], [9.043, 8.88, 23.831], [5.651, 10.104, 20.221], [2.045, 10.135, 22.249], [6.632, 8.224, 16.957], [10.689, 7.371, 18.905], [10.84, 0.816, 20.558], [3.791, 6.294, 22.733], [3.792, 10.171, 24.207], [10.792, 1.047, 22.731], [10.792, 4.923, 24.208], [3.793, 2.48, 24.262], [7.293, 7.73, 24.26], [2.005, 9.854, 20.131], [2.044, 4.885, 22.252], [3.641, 7.2, 18.907], [10.853, 6.045, 20.531], [6.869, 0.839, 16.366], [4.084, 3.596, 20.033], [2.843, 9.447, 13.52], [9.041, 4.885, 22.252], [9.043, 3.63, 23.835], [7.099, 8.783, 19.873], [10.792, 2.482, 24.259], [3.792, 7.73, 24.258], [5.542, 2.158, 22.445], [10.792, 7.733, 24.259], [7.241, 3.714, 19.75], [9.072, 7.457, 15.515], [9.779, 3.223, 17.332], [9.041, 10.135, 22.247], [0.763, 1.867, 16.47], [1.956, 8.396, 18.714], [5.56, 6.279, 18.776], [3.787, 0.819, 20.636], [9.042, 7.409, 22.444], [3.61, 6.022, 20.575], [10.662, 8.806, 20.351], [8.909, 4.711, 20.121], [1.982, 5.881, 18.404], [0.497, 7.299, 16.686], [10.854, 1.914, 18.725], [7.292, 1.044, 22.735], [2.094, 0.678, 18.619], [10.563, 3.529, 20.017], [10.792, 10.173, 24.201], [2.043, 8.88, 23.831], [5.542, 10.132, 22.25], [2.044, 2.162, 22.444], [8.981, 10.036, 19.974], [1.956, 4.632, 20.026], [5.543, 4.883, 22.25], [7.293, 2.48, 24.261], [7.293, 10.171, 24.206], [5.543, 8.878, 23.834], [2.371, 4.366, 15.607], [9.042, 2.161, 22.444], [3.792, 1.044, 22.736], [2.265, 6.193, 16.058], [2.042, 7.41, 22.443], [7.381, 7.312, 18.543], [10.791, 6.295, 22.736], [5.543, 3.629, 23.833], [3.159, 7.101, 14.467], [9.598, 10.218, 14.54], [10.318, 2.772, 16.272], [2.086, 3.18, 18.595], [8.204, 9.68, 16.006], [6.349, 4.978, 16.008], [2.843, 2.286, 15.544], [6.373, 5.559, 12.085], [3.828, 7.122, 16.913], [9.086, 8.556, 18.354], [5.317, 3.422, 14.635], [4.969, 8.422, 15.497], [5.286, 0.562, 18.509], [5.844, 4.193, 15.325], [9.332, 0.66, 18.413], [0.351, 6.27, 14.79], [4.346, 10.384, 16.111], [10.208, 7.033, 15.639], [10.52, 4.475, 13.445], [7.327, 0.711, 20.648], [10.02, 3.139, 15.108], [6.756, 5.615, 13.187]]}, "run_times": ["melt and quench of 2 cells with the learned potential PET-MAD, 64 runs (166 atoms): 2,106 to 6,745 s each on 4 vCPUs (AMD EPYC, Intel Xeon).", "r²SCAN relaxation, 125 runs (166 atoms): 161 to 999 s each on 16 vCPUs (AMD EPYC, Intel Xeon).", "HSE06 single point, 4 runs (166 atoms): 435 to 1,223 s each on 16 vCPUs (AMD EPYC, Intel Xeon)."]}